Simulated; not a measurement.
{"formula": "Sr2YbReO6", "space_group": "Fm-3m", "property": "vacancy", "of": {"defect": "Yb vacancy", "charge": 0}, "method": {"name": "r²SCAN supercell, relaxed in a fixed cell", "program": "dft", "known_error": "In 25 pure metals the vacancy's energy was 0.3 eV from the measured one on average and up to 1.1 eV off; no alloy or metallic compound was checked, and of magnetic compounds only two oxides, whose O vacancies were 0.3 and 0.9 eV too high."}, "notes": ["The values leave out spin–orbit coupling.", "The remaining notes are on the crystal's structure and ground state.", "A real form can lie above another if it is made at high pressure or temperature. DFT can also misrank two forms, as r²SCAN puts rutile above anatase, and hcp Co above bcc.", "r²SCAN binds trivalent Yb too weakly, by about 0.6 eV for each Yb atom beyond its usual error, and divalent YbCl₂ by 0.4, in our tests against measurement. It also puts Yb's filled 4f levels too high, which narrows the gap of a compound of divalent Yb or closes it.", "r²SCAN can give a metal moments that are too large, or that the real one lacks, and can choose the wrong order."], "caution": "The crystal's structure or ground state is in some doubt; see the notes after the results.", "values": {"formation_energy_with_its_atom_put_in_its_element_eV": null, "element_as": null, "change_of_net_moment_muB": null}, "structure": {"cell": {"a": 8.214}, "sites": [["Sr", "8c", 0.25, 0.25, 0.25], ["Yb", "4a", 0, 0, 0], ["Re", "4b", 0.5, 0.5, 0.5], ["O", "24e", 0.2645, 0, 0]], "relaxed_in": "r²SCAN", "starting_structure": "a calculated one from the Materials Project"}, "ground_state": {"method": "r²SCAN", "program": "dft", "energy_above_hull_meV_per_atom": 42, "magnetic_order": "ferrimagnetic", "kind_of_order_is_decided_in_this_method": false}, "notes_on_the_results": {"notes": ["Its energy isn't settled. Of the 15 atoms over 5.8 Å away, it moves 2 by more than the 0.5 Å that is allowed. The largest such move is O's 0.54 Å, so the supercell may be too small for it, or the crystal unstable. The crystal itself has a lower form, into which the defect lets it relax. With the atom put back, the supercell of 60 atoms relaxes to 31 meV per atom under the crystal, or 1.86 eV in all. There O has moved furthest, by 0.44 Å, and to within 0.1 Å the space group is C2/m. It seems to shift the Fermi level of so small a supercell, which can make its energy far too high. In a supercell of 60 atoms that repeats every 10.1 Å, the calculation gave 5.26 eV for the vacancy, against fcc Yb (space group Fm-3m). The vacancy is set against the supercell relaxed without it, which lies 1.86 eV under the undistorted crystal. The cell's net moment changed by −2.00 μB. A lone vacancy's energy in this crystal may be very different, so nothing here counts as a value. A learned potential (PET-OMat) finds the crystal itself ready to distort, as DFT does, so DFT started from the undistorted crystal. Other minima weren't looked for, and one may be lower.", "The remaining notes are on the crystal's structure and ground state.", "The crystal lies 42 meV per atom above another structure of this formula, one built by analogy with a form of Sr₂CaReO₆, in space group P2_1/c.", "The magnetic order is undecided, since the lowest states are too close to rank with confidence.", "A distortion to a lower symmetry strains the crystal by up to 0.2%, which is averaged out in the structure that is given.", "With an open 4f shell on Yb, the crystal may really have a gap: in our tests r²SCAN left none in NaYbS₂, to which HSE06 gave 2.2 eV.", "The ground state leaves out spin–orbit coupling, which is strong on Re, and can change or remove the moments, and with them the order and any gap."]}, "run_times": {"this_property": ["The learned potential PET-OMat, relaxations of a supercell with a vacancy (59 atoms, 1 defect position): 51 s on 16 vCPUs (Intel Xeon).", "r²SCAN relaxation in a fixed cell, 2 runs (3×3×3 k-mesh, spin-polarised): 2.2 min (59 atoms, 9 steps) and 2.2 min (60 atoms, 8 steps) on 16 vCPUs (AMD EPYC).", "r²SCAN single point, 3 runs (spin-polarised): from 1.9 min (10 atoms, 1,152 k-points) to 4.4 min (59 atoms, 192 k-points) on 16 vCPUs (AMD EPYC), summing to 11 min.", "r²SCAN single point (10 atoms, 162 k-points, spin-polarised): 37 s on 4 vCPUs (AMD EPYC).", "Together these used 4.3 vCPU-hours.", "Its runs, timed or not, include those on the perfect crystal, but not any shared ones behind its element's energy."]}}